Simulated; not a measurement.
{"material": "amorphous La₅₁Ta₄₉ oxide", "nominal_atomic_percent": {"La": 17.06, "O": 66.56, "Ta": 16.39}, "how_its_cells_were_made": "The learned potential PET-MAD-S 1.6 cooled 6 melts of about 102 atoms (starting temperature 4000 to 4500 K) at 87 to 98 K/ps, with its pressure corrected to DFT's, to 45% of their starting temperature, and then to 300 K in a few ps. VASP, in r²SCAN+rVV10 without spin, then relaxed each glass's atoms and volume at 0 K. Springs kept the hot anions from pairing. So fast a quench leaves more disorder than a real glass has, and the composition may really crystallise or unmix.", "cell": "Number 5 of 6. One cell's values scatter about the glass's.", "atoms_in_the_cell": {"La": 18, "O": 67, "Ta": 16}, "structure": {"method": "A learned potential's quench, last relaxed in r²SCAN+rVV10 by our DFT code.", "cubic_cell_side_angstrom": 11.493, "positions_angstrom": {"La": [[11.24, 4.21, 7.3], [5.64, 7.78, 4.46], [6.66, 1.45, 5.62], [6.12, 3.5, 2.53], [0.75, 1.62, 10.34], [10.33, 7.02, 4.87], [2.43, 5.99, 10.72], [4.37, 11.32, 2.69], [7.46, 9.83, 10.93], [9.05, 4.32, 11.19], [10.95, 8.25, 0.3], [5.39, 1.53, 10.75], [2.04, 1.82, 5.37], [5.96, 4.39, 8.36], [2.36, 9.25, 5.75], [10.05, 2.7, 3.96], [8.67, 7.12, 8.82], [2.38, 9.82, 9.51]], "O": [[6.64, 0.76, 2.8], [2.59, 4.59, 2.93], [2.7, 4.23, 5.82], [0.97, 7.72, 9.95], [0.47, 5.5, 3.84], [0.04, 2.88, 5.63], [8.7, 1.99, 6.97], [9.83, 1.72, 11.04], [7.43, 5.73, 1.38], [8.0, 6.69, 4.13], [4.6, 5.69, 9.94], [4.32, 1.27, 6.4], [7.29, 5.63, 9.99], [10.14, 3.39, 9.14], [4.84, 9.0, 6.39], [5.07, 10.27, 0.58], [1.34, 5.51, 8.64], [5.96, 3.94, 0.16], [2.01, 0.88, 1.4], [0.35, 9.99, 1.94], [7.34, 0.63, 11.43], [6.1, 7.84, 11.37], [4.63, 2.52, 8.85], [7.0, 11.02, 6.82], [10.53, 0.99, 2.07], [2.52, 11.02, 7.35], [10.56, 4.18, 1.75], [1.06, 2.39, 3.14], [8.65, 8.18, 0.58], [9.99, 6.22, 10.53], [8.9, 9.31, 4.3], [10.91, 0.93, 8.56], [4.28, 2.16, 1.17], [0.29, 9.28, 8.01], [8.7, 11.42, 9.23], [8.57, 10.7, 1.63], [6.97, 8.69, 2.56], [7.45, 2.69, 9.46], [1.73, 3.79, 0.65], [2.85, 0.69, 9.97], [6.44, 3.64, 6.33], [11.33, 0.36, 4.5], [9.77, 10.47, 6.95], [11.48, 9.18, 5.08], [5.96, 10.32, 4.25], [8.26, 2.76, 1.62], [4.13, 8.85, 2.72], [3.43, 7.04, 4.7], [3.08, 8.36, 11.32], [1.15, 6.63, 6.02], [9.45, 4.82, 5.46], [0.29, 10.74, 10.32], [4.47, 6.37, 1.12], [4.9, 11.05, 8.88], [5.94, 5.28, 4.15], [7.27, 6.05, 6.88], [9.62, 9.11, 9.82], [6.87, 8.82, 8.72], [0.96, 6.46, 1.05], [10.55, 6.76, 7.44], [3.78, 2.2, 3.62], [1.91, 2.24, 7.92], [2.56, 8.08, 7.79], [2.25, 11.15, 3.9], [8.68, 0.31, 4.42], [7.73, 3.25, 4.2], [10.09, 7.14, 2.46]], "Ta": [[5.87, 5.81, 11.35], [8.99, 1.8, 8.76], [8.24, 7.25, 2.18], [5.84, 9.94, 7.66], [2.69, 2.68, 2.12], [8.84, 1.12, 1.02], [2.26, 5.6, 4.77], [4.55, 8.44, 0.93], [10.13, 10.51, 5.17], [10.5, 10.51, 8.83], [3.42, 1.18, 8.1], [0.71, 4.93, 2.0], [0.85, 7.27, 8.08], [7.47, 4.94, 5.3], [7.59, 10.59, 3.31], [0.72, 0.1, 2.66]]}}, "density": {"method": "The volume that VASP's r²SCAN+rVV10 gave after the learned potential's quench.", "known_error": "It was 4% from the measured density (root mean square) in 45 oxide glasses and dense films.", "g_per_cm3": 7.07}, "thermal_conductivity": {"method": "Calculated by the harmonic theory of Allen and Feldman, in r²SCAN+rVV10 without spin, by our plane-wave PAW DFT code. That relaxed the cell's atoms again at its volume, to 0.003 eV/Å, and found its force constants by perturbation theory, at 500 eV and Γ. They were interpolated to 4×4×4 wavevectors, with the long-ranged forces of the Born charges. A mode's diffusivity sums its couplings to the others by the heat flux, and we gave that sum's delta function a Gaussian's standard deviation of 0.94 meV, which is four spacings of the lower half of the modes. The modes have Bose–Einstein statistics, and the structure is frozen at every temperature. Anharmonicity, the long free paths of sound waves, any electrons' heat and a film's interfaces are left out.", "known_error": "It usually reads low, and it failed its check on films. For about 55 bulk oxide glasses at room temperature, it gave a median 0.8 of the measured value, and 0.65 to 1.1 for eight in ten. About a quarter of those were measured as diffusivities, which we multiplied by our own heat capacities. For 19 oxide and nitride films the median was 0.8 too, but that range was 0.5 to 1.6, and it predicted the changes between one laboratory's films no better than assuming none. In–Zn and In–Ga–Zn oxides read 0.45 to 0.75, and no oxide of Hf or Zr could be checked. Other temperatures are nearly unchecked, and the cold values can be much lower still, as Si₃N₄'s was at 100 K.", "at_300_k_w_per_m_k": 0.638, "along_x_y_and_z_at_300_k_w_per_m_k": [0.648, 0.649, 0.617], "by_temperature_w_per_m_k": {"100 K": 0.355, "150 K": 0.464, "200 K": 0.543, "250 K": 0.598, "300 K": 0.638, "400 K": 0.687, "500 K": 0.714, "600 K": 0.731}}, "dielectric_response": {"method": "Perturbation theory in r²SCAN+rVV10 by our DFT code, on a shifted 2×2×2 mesh, with the ions' part from the harmonic modes at Γ. One soft mode can dominate that part in a cell.", "known_error": "These weren't themselves checked against measurements. In 356 oxide cells both constants were a median 2% above those of a method in VASP, whose static constant erred by about 25% against measured oxides. That one was 1.6 to 1.8 times too high for five of nine films with much La or Zr, and only 0.4 to 0.6 of the four highest measured constants, those of Nb₂O₅, SrTa₂O₆, LaLuO₃ and a bismuth borate.", "electronic_dielectric_constant": 4.11, "static_dielectric_constant": 20.5, "mean_born_charges_e": {"La": 4.28, "O": -2.42, "Ta": 5.3}}, "run_times": ["r²SCAN+rVV10 relaxation, perturbation theory with a field and Allen–Feldman sums in our DFT code (101 atoms): 718 s on 16 vCPUs (AMD EPYC)."]}